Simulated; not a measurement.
{"formula": "Cs4Sb2Se5", "space_group": "Cm", "property": "orbital make-up of the electronic states", "method": {"name": "r²SCAN+rVV10, with Löwdin's projections of the states", "program": "our DFT code", "known_error": "In our tests on 61 crystals, our DFT code and VASP agreed within 0.05 eV on a centre and 1 point on a share nine times in ten, but another choice of orbitals often changes a share by 10 to 60% of itself, and typically moves a centre by 0.1 eV, or by 0.3 for an early metal's d and 0.7 for a metal's p."}, "notes": ["Our DFT code projects the states on free atoms' orbitals, made orthogonal by Löwdin's method, and our own script averages over energy, so counts and shares are approximate.", "A shell's centre is the mean energy of the middle 80% of its filled states, over all its element's atoms, and its marks are the means around their 10% and 90% points. Its count includes its share of the bonds, so a formally empty shell has one too.", "Energies are from the valence-band top, and states are counted down to −17 eV. A shell may have gaps between its marks, so its centre is a mean and needn't be a level. Weight in a distant band can pull a mark far out, and the centre too.", "The shares of the highest filled and the lowest empty state are means over any states that are degenerate with them. Those within 0.3 eV can differ, since a flatter band nearby can outweigh that state.", "The rest of the states lies in shells that aren't named, such as most elements' outer s, or in no orbital, as between the atoms. Most metals' empty p shells aren't projected on, so their neighbours' counts and shares take in part of that weight.", "The empty d shell of Cs isn't projected on, so the other atoms' shares take in part of that weight.", "These states are calculated without spin–orbit coupling, which would split Cs 5p, Sb 5p and Se 4p.", "The remaining notes are on the crystal's structure and ground state.", "The gap in r²SCAN+rVV10 is typically 20 to 30% too narrow, by our tests."], "values": {"filled_shells": {"Cs 5p": {"electrons_per_atom": 6.0, "centre_eV": -8.07, "lower_mark_eV": -8.4, "upper_mark_eV": -7.7}, "Sb 5s": {"electrons_per_atom": 1.7, "centre_eV": -8.51, "lower_mark_eV": -12.9, "upper_mark_eV": -3.3}, "Sb 5p": {"electrons_per_atom": 2.7, "centre_eV": null, "lower_mark_eV": null, "upper_mark_eV": -1.2}, "Se 4p": {"electrons_per_atom": 4.9, "centre_eV": -1.27, "lower_mark_eV": -4.1, "upper_mark_eV": -0.2}}, "shares_within_0.3_eV_of_the_valence_band_top_percent": {"Se 4p": 86, "Sb 5p": 6, "Sb 5s": 4, "the rest": 4}, "shares_within_0.3_eV_of_the_conduction_band_bottom_percent": {"Sb 5p": 41, "Se 4p": 30, "Sb 5s": 5, "the rest": 24}, "shares_of_the_highest_filled_state_percent": {"Se 4p": 76, "Sb 5p": 12, "Sb 5s": 9, "the rest": 3}, "shares_of_the_lowest_empty_state_percent": {"Sb 5p": 40, "Se 4p": 30, "Sb 5s": 7, "the rest": 24}}, "structure": {"cell": {"a": 11.521, "b": 8.414, "c": 9.991, "beta": 106.46}, "sites": [["Cs", "2a", 0, 0, 0], ["Cs", "2a", 0.1035, 0, 0.5798], ["Cs", "2a", 0.3427, 0, 0.3498], ["Cs", "2a", 0.6642, 0, 0.6306], ["Sb", "2a", 0.4352, 0, 0.8755], ["Sb", "2a", 0.7078, 0, 0.2566], ["Se", "2a", 0.6732, 0, 0.9854], ["Se", "4b", 0.0817, 0.2662, 0.2914], ["Se", "4b", 0.4112, 0.2261, 0.7023]], "relaxed_in": "r²SCAN+rVV10", "starting_structure": "a calculated one from the Alexandria database"}, "ground_state": {"method": "r²SCAN+rVV10", "program": "our DFT code", "energy_above_hull_meV_per_atom": 31, "magnetic_order": "none"}, "notes_on_the_results": {"notes": ["Part of Sb 5p lies far down, among the s bands, which pull its lower mark down to −9.8 eV, and can pull its centre too, which comes out at −3.13 eV, so neither is given as a value.", "The highest energy at which Cs 5p holds most of the states is −7.54 eV, and the next band begins 0.05 eV above that."]}, "run_times": {"this_property": ["Our DFT code, r²SCAN+rVV10 single point with density of states (11 atoms, 48 k-points, 486-point k-mesh for the density of states): 2.2 min on 16 vCPUs (Intel Xeon)."]}}